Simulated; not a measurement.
{"formula": "Mn3RhN", "space_group": "Pm-3m", "property": "vacancy", "of": {"defect": "N vacancy", "charge": 0}, "method": {"name": "r²SCAN supercell, relaxed in a fixed cell", "program": "dft", "known_error": "In 25 pure metals the vacancy's energy was 0.3 eV from the measured one on average and up to 1.1 eV off; no alloy or metallic compound was checked, and of magnetic compounds only two oxides, whose O vacancies were 0.3 and 0.9 eV too high."}, "notes": ["It is in an antiferromagnetic supercell of 80 atoms that repeats every 11.1 Å.", "In the compound the chemical potential of N is at most its element's, and wherever it is lower, the vacancy costs less by as much.", "The remaining notes are on the crystal's structure and ground state.", "r²SCAN can give a metal moments that are too large, or that the real one lacks, and can choose the wrong order.", "r²SCAN's large moments on Mn made several metals' volumes over 5% too large in our tests."], "caution": "The crystal's structure or ground state is in some doubt; see the notes after the results.", "values": {"formation_energy_with_its_atom_put_in_its_element_eV": 1.5, "the_same_with_no_atom_moved_eV": 1.72, "element_as": "N₂ molecules", "change_of_net_moment_muB": 0.0}, "structure": {"cell": {"a": 3.927}, "sites": [["Mn", "3c", 0, 0.5, 0.5], ["Rh", "1a", 0, 0, 0], ["N", "1b", 0.5, 0.5, 0.5]], "relaxed_in": "r²SCAN", "starting_structure": "a measured one from the Crystallography Open Database"}, "ground_state": {"method": "r²SCAN", "program": "dft", "energy_above_hull_meV_per_atom": 0, "magnetic_order": "antiferromagnetic"}, "notes_on_the_results": {"notes": ["Relaxing moves the nearest atoms: 6 Mn by 0.05 Å inwards on average.", "A learned potential (PET-OMat) gave DFT its first guess, and found no other low minimum by pushing the atoms around this vacancy.", "The remaining notes are on the crystal's structure and ground state.", "Learned potentials relaxed some other structures of this formula and put them higher, and DFT didn't calculate them, so one may still be lower.", "In its magnetic order, a distortion strains the crystal by up to 1.2% and shifts atoms by up to 0.06 Å, which is averaged out in the structure that is given."]}, "run_times": {"this_property": ["The learned potential PET-OMat, relaxations of a supercell with a vacancy (79 atoms, 1 defect position): 42 s on 16 vCPUs (Intel Xeon).", "r²SCAN relaxation in a fixed cell, 2 runs (16 k-points, spin-polarised): 85 s (80 atoms, 5 steps) and 1.8 min (79 atoms, 6 steps) on 16 vCPUs (AMD EPYC).", "r²SCAN single point, 3 runs (spin-polarised): from 10 s (10 atoms, 1,152 k-points) to 4.1 min (79 atoms, 144 k-points) on 16 vCPUs (AMD EPYC), summing to 5.2 min.", "r²SCAN single point (10 atoms, 128 k-points, spin-polarised): 9 s on 4 vCPUs (AMD EPYC).", "Together these used 2.4 vCPU-hours.", "Its runs, timed or not, include those on the perfect crystal, but not any shared ones behind its element's energy."]}}